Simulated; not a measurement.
{"formula": "Rb2BaU2S7", "space_group": "I4/mmm", "property": "band gap", "method": {"name": "HSE06, without phonons or spin–orbit coupling", "program": "dft", "known_error": "We have no test on such magnets, and in our tests on four magnetic dioxides of actinides HSE06 missed the measured gap by 0.3 eV on average."}, "notes": ["Whether the gap is direct is judged in the zone of the magnetic cell, which is twice as large as the crystal's primitive cell and folds its bands.", "Spin–orbit coupling, which is left out, splits a partly filled f shell, and may change this gap markedly.", "The remaining notes are on the crystal's structure and ground state.", "A partly filled 5f shell has several states in r²SCAN, and a calculation can end in one that is up to 0.1 eV per atom above the lowest, with another gap and another ranking of the magnetic orders.", "The ground state's moments on uranium are the spins alone, without the orbital moments that spin–orbit coupling brings. The real moments on uranium, and their order, may be quite different, or they may vanish.", "r²SCAN puts the filled 5f levels of uranium too high and the empty ones too low, so the real gap may be much wider than r²SCAN's.", "r²SCAN+rVV10 can choose the wrong magnetic order, or give one to a crystal that really has none."], "caution": "The crystal's structure or ground state is in some doubt; see the notes after the results.", "structure": {"cell": {"a": 5.205, "c": 26.558}, "sites": [["Rb", "4e", 0, 0, 0.1845], ["Ba", "2a", 0, 0, 0], ["U", "4e", 0, 0, 0.4017], ["S", "2b", 0, 0, 0.5], ["S", "4e", 0, 0, 0.3094], ["S", "8g", 0, 0.5, 0.0879]], "relaxed_in": "r²SCAN+rVV10", "starting_structure": "a calculated one from the Alexandria database"}, "values": {"band_gap_eV": 2.02, "gap_type": "indirect, but nearly direct", "least_direct_gap_eV": 2.03, "band_gap_with_spin_orbit_eV": null}, "ground_state": {"method": "r²SCAN+rVV10", "program": "dft", "energy_above_hull_meV_per_atom": 0, "band_gap_eV": 1.18, "band_gap_with_spin_orbit_eV": 0.85, "magnetic_order": "antiferromagnetic", "kind_of_order_is_decided_in_this_method": false}, "notes_on_the_results": {"notes": ["HSE06 with spin–orbit coupling isn't set up here for magnets. The change that the coupling makes in r²SCAN+rVV10 would leave a gap of 1.69 eV, but what it does to this partly filled shell there needn't hold in HSE06.", "The remaining notes are on the crystal's structure and ground state.", "Its orders lie further apart than couplings of spins could put them, mostly by their fillings of the 5f orbitals, so the order is in doubt."]}, "run_times": {"this_property": ["HSE06 single point with band energies, 2 runs (24 atoms, 15 k-points, bands at 7 k-points, spin-polarised): 8.7 to 11 min each on 32 vCPUs (Intel Xeon).", "PBEsol+U single point, 2 runs (24 atoms, 6 k-points, spin-polarised): 60 to 61 s each on 4 vCPUs (Intel Xeon).", "PBEsol+U search for the lowest filling of the orbitals (24 atoms, 6 k-points, spin-polarised, light settings): 50 s on 4 vCPUs (Intel Xeon).", "Together these used 11 vCPU-hours."]}}